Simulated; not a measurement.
{"series": "H beside B on the Si site of Si₀.₇₅Ge₀.₂₅ in a stack of Si₀.₇₅Ge₀.₂₅ on Si(001), by its depth at interface 1, the (001) interface of Si₀.₇₅Ge₀.₂₅ under Si", "what_changes": "its depth, and with it the local bonds and strain, which differ from site to site", "about": "These values are gathered from the members' own records, and the series may have further members that aren't given here. A pair of members is compared in the methods that have both. The methods disagree on it if two put it in opposite orders, each by more than any stated margin, and it's otherwise too close to tell if one is within that margin. Signs are counted likewise. A percentage is null where the mean size is within the margin. Agreement between methods doesn't show that they're right.", "quantities": [{"quantity": "the binding energy against the free atoms or radicals, in eV, with the Fermi level at mid-gap in Si₀.₇₅Ge₀.₂₅", "methods_and_checks": ["Plane-wave PAW DFT, with waves that fade out about a cutoff of 510 eV and end at 561, the one k-point (¼, ¼, ¼) and 0.01 eV of Gaussian smearing. The meta-GGA r²SCAN and the screened hybrid HSE06 each relaxed all the atoms, at a fixed lattice. The learned potential PET-MAD proposed the forms. Each defect is in its lowest held charge, and a group such as OH is whole unless a note says otherwise. A layer's band edges are calculated apart, in the same functional on a k-mesh, and lined up by the potential at its inner atoms. They are the bulk material's, and lack a thin layer's confinement, though a monolayer's are those of the lone sheet. A crystal's have r²SCAN's shift from spin–orbit coupling, which nothing else has, and a glass's lie in the tails of its bands. Against 10 measured activation energies of H₂'s reaction with dangling bonds and of the H's loss, with zero-point terms, HSE06 was 0.35 eV off on average (16% of their size). That missed our marks, but beat predicting no change between like cases. The others' mean misses were: HISS 0.36 eV (17%), r²SCAN 0.39 eV (18%). At the Si and Ge of a channel, its barriers counted from H₂ in the gas were on average 0.33 eV too low (21%), and its energies to free an H atom 0.48 eV too high (18%). Some of the measured barriers count from H₂ dissolved in the oxide, which could move that first error by 0.1 eV (6%) either way. Those are all in Si, SiGe, SiC or SiO₂, and no other material's, passivant's or step's energy was checked. r²SCAN's anharmonic X–H stretches were on average 2.6% from 12 measured ones, some of them on free surfaces. That failed our check, as it did no better between like cases than predicting no change. Against 10 measured levels of dangling bonds at Si and SiC under SiO₂, HSE06 was 0.58 eV off on average (28% of the gap). That failed our check, as it did no better between like cases than predicting no change. On Si its +1/0 levels were on average 0.31 eV too low (28%), and its 0/−1 levels 0.13 eV too high (12%). On SiC those of a C adatom over a second-layer C, which may not be the measured centre, were 2.01 eV too high (62%). Against 46 measured levels of main-group defects in bulk crystals, placed in the middle of such stacks' channels, HSE06 gave a value for 43, and was 0.13 eV off on average (7% of the gap). That missed our marks, but beat predicting no change between like cases. Against 24 measured levels of transition metals placed likewise, HSE06 was 0.18 eV off on average (13% of the gap). That passed our check. Against 7 measured valence offsets of heterojunctions, HSE06 was 0.12 eV off on average (23% of their size). That missed our marks, but beat predicting no change between like cases. HSE06's isotropic hyperfine couplings were a median of 22% from 9 measured ones. That missed our marks, but beat predicting no change between like cases. For Si₀.₇₅Ge₀.₂₅ on Si(001), the HSE06 barrier for holes from Si₀.₇₅Ge₀.₂₅ into Si, as a mean over its interfaces, is 0.04 eV (21%) over the median of 4 laboratories' measurements."], "members": [{"member": "at a depth of 0.7 Å (Si117, which was bonded to three Si and one Ge)", "note": "At mid-gap HSE06 has the charge −1 when bare, and 0 with the passivant. In HSE06's charge −1 and −2 the passivant isn't bonded to B241, as it is in the rest. A level between the two sorts moves the passivant, which may have a barrier.", "HSE06": 1.59, "HISS": 1.71, "r²SCAN": 1.63}, {"member": "at a depth of 3.4 Å (Si97, which was bonded to four Si)", "note": "At mid-gap HSE06 has the charge −1 when bare, and 0 with the passivant. In HSE06's charge −1 and −2 the passivant isn't bonded to B241, as it is in the rest. A level between the two sorts moves the passivant, which may have a barrier. With the passivant: In HSE06's charge −1 the defect's rebonding has left Ge72 short of a bond, about 4 Å away and 6.1 Å into the Si₀.₇₅Ge₀.₂₅ from interface 1, the (001) interface of Si₀.₇₅Ge₀.₂₅ under Si. A carrier on such an atom counts as staying at the defect, but the place given and the model of the images don't follow it there. ", "HSE06": 1.56, "HISS": 1.7, "r²SCAN": 1.6}, {"member": "at a depth of 7.6 Å (Si66, which was bonded to three Si and one Ge)", "note": "At mid-gap HSE06 has the charge −1 when bare, and 0 with the passivant. In HSE06's charge −1 and −2 the passivant isn't bonded to B241, as it is in the rest. A level between the two sorts moves the passivant, which may have a barrier.", "HSE06": 1.56, "HISS": 1.7, "r²SCAN": 1.61}], "agreement": {"margin": 0.05, "all methods": {"on_each_member's_sign": {"agree": 3, "disagree": 0}, "on_each_pair's_order": {"agree": 0, "disagree": 0, "too_close_to_tell": 3}}, "HISS against HSE06": {"on_each_member's_sign": {"agree": 3, "disagree": 0}, "on_each_pair's_order": {"agree": 0, "disagree": 0, "too_close_to_tell": 3}, "mean_difference": 0.133, "mean_absolute_difference_as_percent_of_the_mean_size": 8.5, "mean_absolute_difference_in_changes_between_members_as_percent_of_their_mean_size": null}, "r²SCAN against HSE06": {"on_each_member's_sign": {"agree": 3, "disagree": 0}, "on_each_pair's_order": {"agree": 0, "disagree": 0, "too_close_to_tell": 3}, "mean_difference": 0.0433, "mean_absolute_difference_as_percent_of_the_mean_size": 2.8, "mean_absolute_difference_in_changes_between_members_as_percent_of_their_mean_size": null}}}, {"quantity": "the energy that passivation takes up, in eV, with atoms exchanged with their elements and the Fermi level at mid-gap in Si₀.₇₅Ge₀.₂₅", "methods_and_checks": ["Plane-wave PAW DFT, with waves that fade out about a cutoff of 510 eV and end at 561, the one k-point (¼, ¼, ¼) and 0.01 eV of Gaussian smearing. The meta-GGA r²SCAN and the screened hybrid HSE06 each relaxed all the atoms, at a fixed lattice. The learned potential PET-MAD proposed the forms. Each defect is in its lowest held charge, and a group such as OH is whole unless a note says otherwise. A layer's band edges are calculated apart, in the same functional on a k-mesh, and lined up by the potential at its inner atoms. They are the bulk material's, and lack a thin layer's confinement, though a monolayer's are those of the lone sheet. A crystal's have r²SCAN's shift from spin–orbit coupling, which nothing else has, and a glass's lie in the tails of its bands. Against 10 measured activation energies of H₂'s reaction with dangling bonds and of the H's loss, with zero-point terms, HSE06 was 0.35 eV off on average (16% of their size). That missed our marks, but beat predicting no change between like cases. The others' mean misses were: HISS 0.36 eV (17%), r²SCAN 0.39 eV (18%). At the Si and Ge of a channel, its barriers counted from H₂ in the gas were on average 0.33 eV too low (21%), and its energies to free an H atom 0.48 eV too high (18%). Some of the measured barriers count from H₂ dissolved in the oxide, which could move that first error by 0.1 eV (6%) either way. Those are all in Si, SiGe, SiC or SiO₂, and no other material's, passivant's or step's energy was checked. r²SCAN's anharmonic X–H stretches were on average 2.6% from 12 measured ones, some of them on free surfaces. That failed our check, as it did no better between like cases than predicting no change. Against 10 measured levels of dangling bonds at Si and SiC under SiO₂, HSE06 was 0.58 eV off on average (28% of the gap). That failed our check, as it did no better between like cases than predicting no change. On Si its +1/0 levels were on average 0.31 eV too low (28%), and its 0/−1 levels 0.13 eV too high (12%). On SiC those of a C adatom over a second-layer C, which may not be the measured centre, were 2.01 eV too high (62%). Against 46 measured levels of main-group defects in bulk crystals, placed in the middle of such stacks' channels, HSE06 gave a value for 43, and was 0.13 eV off on average (7% of the gap). That missed our marks, but beat predicting no change between like cases. Against 24 measured levels of transition metals placed likewise, HSE06 was 0.18 eV off on average (13% of the gap). That passed our check. Against 7 measured valence offsets of heterojunctions, HSE06 was 0.12 eV off on average (23% of their size). That missed our marks, but beat predicting no change between like cases. HSE06's isotropic hyperfine couplings were a median of 22% from 9 measured ones. That missed our marks, but beat predicting no change between like cases. For Si₀.₇₅Ge₀.₂₅ on Si(001), the HSE06 barrier for holes from Si₀.₇₅Ge₀.₂₅ into Si, as a mean over its interfaces, is 0.04 eV (21%) over the median of 4 laboratories' measurements."], "members": [{"member": "at a depth of 0.7 Å (Si117, which was bonded to three Si and one Ge)", "note": "At mid-gap HSE06 has the charge −1 when bare, and 0 with the passivant. In HSE06's charge −1 and −2 the passivant isn't bonded to B241, as it is in the rest. A level between the two sorts moves the passivant, which may have a barrier.", "HSE06": 0.68, "HISS": 0.56, "r²SCAN": 0.7}, {"member": "at a depth of 3.4 Å (Si97, which was bonded to four Si)", "note": "At mid-gap HSE06 has the charge −1 when bare, and 0 with the passivant. In HSE06's charge −1 and −2 the passivant isn't bonded to B241, as it is in the rest. A level between the two sorts moves the passivant, which may have a barrier. With the passivant: In HSE06's charge −1 the defect's rebonding has left Ge72 short of a bond, about 4 Å away and 6.1 Å into the Si₀.₇₅Ge₀.₂₅ from interface 1, the (001) interface of Si₀.₇₅Ge₀.₂₅ under Si. A carrier on such an atom counts as staying at the defect, but the place given and the model of the images don't follow it there. ", "HSE06": 0.71, "HISS": 0.56, "r²SCAN": 0.74}, {"member": "at a depth of 7.6 Å (Si66, which was bonded to three Si and one Ge)", "note": "At mid-gap HSE06 has the charge −1 when bare, and 0 with the passivant. In HSE06's charge −1 and −2 the passivant isn't bonded to B241, as it is in the rest. A level between the two sorts moves the passivant, which may have a barrier.", "HSE06": 0.7, "HISS": 0.56, "r²SCAN": 0.73}], "agreement": {"margin": 0.05, "all methods": {"on_each_member's_sign": {"agree": 3, "disagree": 0}, "on_each_pair's_order": {"agree": 0, "disagree": 0, "too_close_to_tell": 3}}, "HISS against HSE06": {"on_each_member's_sign": {"agree": 3, "disagree": 0}, "on_each_pair's_order": {"agree": 0, "disagree": 0, "too_close_to_tell": 3}, "mean_difference": -0.137, "mean_absolute_difference_as_percent_of_the_mean_size": 19.6, "mean_absolute_difference_in_changes_between_members_as_percent_of_their_mean_size": null}, "r²SCAN against HSE06": {"on_each_member's_sign": {"agree": 3, "disagree": 0}, "on_each_pair's_order": {"agree": 0, "disagree": 0, "too_close_to_tell": 3}, "mean_difference": 0.0267, "mean_absolute_difference_as_percent_of_the_mean_size": 3.8, "mean_absolute_difference_in_changes_between_members_as_percent_of_their_mean_size": null}}}, {"quantity": "the level 0/−1 with the passivant, in eV over the valence edge of Si₀.₇₅Ge₀.₂₅", "methods_and_checks": ["Plane-wave PAW DFT, with waves that fade out about a cutoff of 510 eV and end at 561, the one k-point (¼, ¼, ¼) and 0.01 eV of Gaussian smearing. The meta-GGA r²SCAN and the screened hybrid HSE06 each relaxed all the atoms, at a fixed lattice. The learned potential PET-MAD proposed the forms. Each defect is in its lowest held charge, and a group such as OH is whole unless a note says otherwise. A layer's band edges are calculated apart, in the same functional on a k-mesh, and lined up by the potential at its inner atoms. They are the bulk material's, and lack a thin layer's confinement, though a monolayer's are those of the lone sheet. A crystal's have r²SCAN's shift from spin–orbit coupling, which nothing else has, and a glass's lie in the tails of its bands. Against 10 measured activation energies of H₂'s reaction with dangling bonds and of the H's loss, with zero-point terms, HSE06 was 0.35 eV off on average (16% of their size). That missed our marks, but beat predicting no change between like cases. The others' mean misses were: HISS 0.36 eV (17%), r²SCAN 0.39 eV (18%). At the Si and Ge of a channel, its barriers counted from H₂ in the gas were on average 0.33 eV too low (21%), and its energies to free an H atom 0.48 eV too high (18%). Some of the measured barriers count from H₂ dissolved in the oxide, which could move that first error by 0.1 eV (6%) either way. Those are all in Si, SiGe, SiC or SiO₂, and no other material's, passivant's or step's energy was checked. r²SCAN's anharmonic X–H stretches were on average 2.6% from 12 measured ones, some of them on free surfaces. That failed our check, as it did no better between like cases than predicting no change. Against 10 measured levels of dangling bonds at Si and SiC under SiO₂, HSE06 was 0.58 eV off on average (28% of the gap). That failed our check, as it did no better between like cases than predicting no change. On Si its +1/0 levels were on average 0.31 eV too low (28%), and its 0/−1 levels 0.13 eV too high (12%). On SiC those of a C adatom over a second-layer C, which may not be the measured centre, were 2.01 eV too high (62%). Against 46 measured levels of main-group defects in bulk crystals, placed in the middle of such stacks' channels, HSE06 gave a value for 43, and was 0.13 eV off on average (7% of the gap). That missed our marks, but beat predicting no change between like cases. Against 24 measured levels of transition metals placed likewise, HSE06 was 0.18 eV off on average (13% of the gap). That passed our check. Against 7 measured valence offsets of heterojunctions, HSE06 was 0.12 eV off on average (23% of their size). That missed our marks, but beat predicting no change between like cases. HSE06's isotropic hyperfine couplings were a median of 22% from 9 measured ones. That missed our marks, but beat predicting no change between like cases. For Si₀.₇₅Ge₀.₂₅ on Si(001), the HSE06 barrier for holes from Si₀.₇₅Ge₀.₂₅ into Si, as a mean over its interfaces, is 0.04 eV (21%) over the median of 4 laboratories' measurements."], "members": [{"member": "at a depth of 0.7 Å (Si117, which was bonded to three Si and one Ge)", "note": "In HSE06 these two charges are never the lowest together. In HSE06's charge −1 and −2 the passivant isn't bonded to B241, as it is in the rest. A level between the two sorts moves the passivant, which may have a barrier.", "HSE06": 1.72, "HISS": 2.11, "TASK": 1.73, "r²SCAN": 1.46}, {"member": "at a depth of 3.4 Å (Si97, which was bonded to four Si)", "note": "In HSE06 these two charges are never the lowest together. In HSE06's charge −1 and −2 the passivant isn't bonded to B241, as it is in the rest. A level between the two sorts moves the passivant, which may have a barrier. With the passivant: In HSE06's charge −1 the defect's rebonding has left Ge72 short of a bond, about 4 Å away and 6.1 Å into the Si₀.₇₅Ge₀.₂₅ from interface 1, the (001) interface of Si₀.₇₅Ge₀.₂₅ under Si. A carrier on such an atom counts as staying at the defect, but the place given and the model of the images don't follow it there. ", "HSE06": 1.55, "HISS": 1.99, "TASK": 1.57, "r²SCAN": 1.29}, {"member": "at a depth of 7.6 Å (Si66, which was bonded to three Si and one Ge)", "note": "In HSE06 these two charges are never the lowest together. In HSE06's charge −1 and −2 the passivant isn't bonded to B241, as it is in the rest. A level between the two sorts moves the passivant, which may have a barrier.", "HSE06": 1.69, "HISS": 2.12, "TASK": 1.7, "r²SCAN": 1.42}], "agreement": {"margin": 0.05, "HISS against HSE06": {"on_each_member's_sign": {"agree": 3, "disagree": 0}, "on_each_pair's_order": {"agree": 2, "disagree": 0, "too_close_to_tell": 1}, "mean_difference": 0.42, "mean_absolute_difference_as_percent_of_the_mean_size": 25.4, "mean_absolute_difference_in_changes_between_members_as_percent_of_their_mean_size": 29.4}, "TASK against HSE06": {"on_each_member's_sign": {"agree": 3, "disagree": 0}, "on_each_pair's_order": {"agree": 2, "disagree": 0, "too_close_to_tell": 1}, "mean_difference": 0.0133, "mean_absolute_difference_as_percent_of_the_mean_size": 0.8, "mean_absolute_difference_in_changes_between_members_as_percent_of_their_mean_size": 5.9}, "r²SCAN against HSE06": {"on_each_member's_sign": {"agree": 3, "disagree": 0}, "on_each_pair's_order": {"agree": 2, "disagree": 0, "too_close_to_tell": 1}, "mean_difference": -0.263, "mean_absolute_difference_as_percent_of_the_mean_size": 15.9, "mean_absolute_difference_in_changes_between_members_as_percent_of_their_mean_size": 5.9}}}, {"quantity": "the level 0/−2 with the passivant, in eV over the valence edge of Si₀.₇₅Ge₀.₂₅", "methods_and_checks": ["Plane-wave PAW DFT, with waves that fade out about a cutoff of 510 eV and end at 561, the one k-point (¼, ¼, ¼) and 0.01 eV of Gaussian smearing. The meta-GGA r²SCAN and the screened hybrid HSE06 each relaxed all the atoms, at a fixed lattice. The learned potential PET-MAD proposed the forms. Each defect is in its lowest held charge, and a group such as OH is whole unless a note says otherwise. A layer's band edges are calculated apart, in the same functional on a k-mesh, and lined up by the potential at its inner atoms. They are the bulk material's, and lack a thin layer's confinement, though a monolayer's are those of the lone sheet. A crystal's have r²SCAN's shift from spin–orbit coupling, which nothing else has, and a glass's lie in the tails of its bands. Against 10 measured activation energies of H₂'s reaction with dangling bonds and of the H's loss, with zero-point terms, HSE06 was 0.35 eV off on average (16% of their size). That missed our marks, but beat predicting no change between like cases. The others' mean misses were: HISS 0.36 eV (17%), r²SCAN 0.39 eV (18%). At the Si and Ge of a channel, its barriers counted from H₂ in the gas were on average 0.33 eV too low (21%), and its energies to free an H atom 0.48 eV too high (18%). Some of the measured barriers count from H₂ dissolved in the oxide, which could move that first error by 0.1 eV (6%) either way. Those are all in Si, SiGe, SiC or SiO₂, and no other material's, passivant's or step's energy was checked. r²SCAN's anharmonic X–H stretches were on average 2.6% from 12 measured ones, some of them on free surfaces. That failed our check, as it did no better between like cases than predicting no change. Against 10 measured levels of dangling bonds at Si and SiC under SiO₂, HSE06 was 0.58 eV off on average (28% of the gap). That failed our check, as it did no better between like cases than predicting no change. On Si its +1/0 levels were on average 0.31 eV too low (28%), and its 0/−1 levels 0.13 eV too high (12%). On SiC those of a C adatom over a second-layer C, which may not be the measured centre, were 2.01 eV too high (62%). Against 46 measured levels of main-group defects in bulk crystals, placed in the middle of such stacks' channels, HSE06 gave a value for 43, and was 0.13 eV off on average (7% of the gap). That missed our marks, but beat predicting no change between like cases. Against 24 measured levels of transition metals placed likewise, HSE06 was 0.18 eV off on average (13% of the gap). That passed our check. Against 7 measured valence offsets of heterojunctions, HSE06 was 0.12 eV off on average (23% of their size). That missed our marks, but beat predicting no change between like cases. HSE06's isotropic hyperfine couplings were a median of 22% from 9 measured ones. That missed our marks, but beat predicting no change between like cases. For Si₀.₇₅Ge₀.₂₅ on Si(001), the HSE06 barrier for holes from Si₀.₇₅Ge₀.₂₅ into Si, as a mean over its interfaces, is 0.04 eV (21%) over the median of 4 laboratories' measurements."], "members": [{"member": "at a depth of 0.7 Å (Si117, which was bonded to three Si and one Ge)", "note": "In HSE06's charge −1 and −2 the passivant isn't bonded to B241, as it is in the rest. A level between the two sorts moves the passivant, which may have a barrier.", "HSE06": 1.09, "HISS": 1.4, "TASK": 1.05, "r²SCAN": 0.87}, {"member": "at a depth of 3.4 Å (Si97, which was bonded to four Si)", "note": "In HSE06's charge −1 and −2 the passivant isn't bonded to B241, as it is in the rest. A level between the two sorts moves the passivant, which may have a barrier. With the passivant: In HSE06's charge −1 the defect's rebonding has left Ge72 short of a bond, about 4 Å away and 6.1 Å into the Si₀.₇₅Ge₀.₂₅ from interface 1, the (001) interface of Si₀.₇₅Ge₀.₂₅ under Si. A carrier on such an atom counts as staying at the defect, but the place given and the model of the images don't follow it there. ", "HSE06": 0.99, "HISS": 1.31, "TASK": 0.92, "r²SCAN": 0.76}, {"member": "at a depth of 7.6 Å (Si66, which was bonded to three Si and one Ge)", "note": "In HSE06's charge −1 and −2 the passivant isn't bonded to B241, as it is in the rest. A level between the two sorts moves the passivant, which may have a barrier.", "HSE06": 1.05, "HISS": 1.37, "TASK": 1.0, "r²SCAN": 0.82}], "agreement": {"margin": 0.05, "HISS against HSE06": {"on_each_member's_sign": {"agree": 3, "disagree": 0}, "on_each_pair's_order": {"agree": 2, "disagree": 0, "too_close_to_tell": 1}, "mean_difference": 0.317, "mean_absolute_difference_as_percent_of_the_mean_size": 30.4, "mean_absolute_difference_in_changes_between_members_as_percent_of_their_mean_size": 10.0}, "TASK against HSE06": {"on_each_member's_sign": {"agree": 3, "disagree": 0}, "on_each_pair's_order": {"agree": 2, "disagree": 0, "too_close_to_tell": 1}, "mean_difference": -0.0533, "mean_absolute_difference_as_percent_of_the_mean_size": 5.1, "mean_absolute_difference_in_changes_between_members_as_percent_of_their_mean_size": 30.0}, "r²SCAN against HSE06": {"on_each_member's_sign": {"agree": 3, "disagree": 0}, "on_each_pair's_order": {"agree": 2, "disagree": 0, "too_close_to_tell": 1}, "mean_difference": -0.227, "mean_absolute_difference_as_percent_of_the_mean_size": 21.7, "mean_absolute_difference_in_changes_between_members_as_percent_of_their_mean_size": 10.0}}}, {"quantity": "the level −1/−2 with the passivant, in eV over the valence edge of Si₀.₇₅Ge₀.₂₅", "methods_and_checks": ["Plane-wave PAW DFT, with waves that fade out about a cutoff of 510 eV and end at 561, the one k-point (¼, ¼, ¼) and 0.01 eV of Gaussian smearing. The meta-GGA r²SCAN and the screened hybrid HSE06 each relaxed all the atoms, at a fixed lattice. The learned potential PET-MAD proposed the forms. Each defect is in its lowest held charge, and a group such as OH is whole unless a note says otherwise. A layer's band edges are calculated apart, in the same functional on a k-mesh, and lined up by the potential at its inner atoms. They are the bulk material's, and lack a thin layer's confinement, though a monolayer's are those of the lone sheet. A crystal's have r²SCAN's shift from spin–orbit coupling, which nothing else has, and a glass's lie in the tails of its bands. Against 10 measured activation energies of H₂'s reaction with dangling bonds and of the H's loss, with zero-point terms, HSE06 was 0.35 eV off on average (16% of their size). That missed our marks, but beat predicting no change between like cases. The others' mean misses were: HISS 0.36 eV (17%), r²SCAN 0.39 eV (18%). At the Si and Ge of a channel, its barriers counted from H₂ in the gas were on average 0.33 eV too low (21%), and its energies to free an H atom 0.48 eV too high (18%). Some of the measured barriers count from H₂ dissolved in the oxide, which could move that first error by 0.1 eV (6%) either way. Those are all in Si, SiGe, SiC or SiO₂, and no other material's, passivant's or step's energy was checked. r²SCAN's anharmonic X–H stretches were on average 2.6% from 12 measured ones, some of them on free surfaces. That failed our check, as it did no better between like cases than predicting no change. Against 10 measured levels of dangling bonds at Si and SiC under SiO₂, HSE06 was 0.58 eV off on average (28% of the gap). That failed our check, as it did no better between like cases than predicting no change. On Si its +1/0 levels were on average 0.31 eV too low (28%), and its 0/−1 levels 0.13 eV too high (12%). On SiC those of a C adatom over a second-layer C, which may not be the measured centre, were 2.01 eV too high (62%). Against 46 measured levels of main-group defects in bulk crystals, placed in the middle of such stacks' channels, HSE06 gave a value for 43, and was 0.13 eV off on average (7% of the gap). That missed our marks, but beat predicting no change between like cases. Against 24 measured levels of transition metals placed likewise, HSE06 was 0.18 eV off on average (13% of the gap). That passed our check. Against 7 measured valence offsets of heterojunctions, HSE06 was 0.12 eV off on average (23% of their size). That missed our marks, but beat predicting no change between like cases. HSE06's isotropic hyperfine couplings were a median of 22% from 9 measured ones. That missed our marks, but beat predicting no change between like cases. For Si₀.₇₅Ge₀.₂₅ on Si(001), the HSE06 barrier for holes from Si₀.₇₅Ge₀.₂₅ into Si, as a mean over its interfaces, is 0.04 eV (21%) over the median of 4 laboratories' measurements."], "members": [{"member": "at a depth of 0.7 Å (Si117, which was bonded to three Si and one Ge)", "note": "In HSE06 these two charges are never the lowest together. In HSE06's charge −1 and −2 the passivant isn't bonded to B241, as it is in the rest. A level between the two sorts moves the passivant, which may have a barrier.", "HSE06": 0.46, "HISS": 0.69, "TASK": 0.36, "r²SCAN": 0.28}, {"member": "at a depth of 3.4 Å (Si97, which was bonded to four Si)", "note": "In HSE06 these two charges are never the lowest together. In HSE06's charge −1 and −2 the passivant isn't bonded to B241, as it is in the rest. A level between the two sorts moves the passivant, which may have a barrier. With the passivant: In HSE06's charge −1 the defect's rebonding has left Ge72 short of a bond, about 4 Å away and 6.1 Å into the Si₀.₇₅Ge₀.₂₅ from interface 1, the (001) interface of Si₀.₇₅Ge₀.₂₅ under Si. A carrier on such an atom counts as staying at the defect, but the place given and the model of the images don't follow it there. ", "HSE06": 0.42, "HISS": 0.63, "TASK": 0.27, "r²SCAN": 0.22}, {"member": "at a depth of 7.6 Å (Si66, which was bonded to three Si and one Ge)", "note": "In HSE06 these two charges are never the lowest together. In HSE06's charge −1 and −2 the passivant isn't bonded to B241, as it is in the rest. A level between the two sorts moves the passivant, which may have a barrier.", "HSE06": 0.41, "HISS": 0.63, "TASK": 0.29, "r²SCAN": 0.21}], "agreement": {"margin": 0.05, "HISS against HSE06": {"on_each_member's_sign": {"agree": 3, "disagree": 0}, "on_each_pair's_order": {"agree": 0, "disagree": 0, "too_close_to_tell": 3}, "mean_difference": 0.22, "mean_absolute_difference_as_percent_of_the_mean_size": 51.2, "mean_absolute_difference_in_changes_between_members_as_percent_of_their_mean_size": null}, "TASK against HSE06": {"on_each_member's_sign": {"agree": 3, "disagree": 0}, "on_each_pair's_order": {"agree": 0, "disagree": 0, "too_close_to_tell": 3}, "mean_difference": -0.123, "mean_absolute_difference_as_percent_of_the_mean_size": 28.7, "mean_absolute_difference_in_changes_between_members_as_percent_of_their_mean_size": null}, "r²SCAN against HSE06": {"on_each_member's_sign": {"agree": 3, "disagree": 0}, "on_each_pair's_order": {"agree": 0, "disagree": 0, "too_close_to_tell": 3}, "mean_difference": -0.193, "mean_absolute_difference_as_percent_of_the_mean_size": 45.0, "mean_absolute_difference_in_changes_between_members_as_percent_of_their_mean_size": null}}}]}